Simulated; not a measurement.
{"formula": "HfSi", "space_group": "Pnma", "property": "Raman spectrum", "method": {"name": "harmonic modes at Γ, from force constants by perturbation theory in r²SCAN", "program": "The DFT code, with our own scripts for the modes and their symmetries", "known_error": "In our tests on 8 metals, half of 23 measured Raman lines were met within 2.1%, but three were 13 to 15% off."}, "notes": ["The lines' areas aren't calculated.", "The k-points can move a metal's low modes far: in our tests a denser mesh raised one by half in one metal, and made a large imaginary one real in another.", "The values leave out spin–orbit coupling."], "caution": "Some of these results are doubtful; see the notes after them.", "structure": {"cell": {"a": 6.868, "b": 3.772, "c": 5.226}, "sites": [["Hf", "4c", 0.1755, 0.25, 0.1257], ["Si", "4c", 0.043, 0.25, 0.6392]], "relaxed_in": "r²SCAN", "starting_structure": "a measured one from the Crystallography Open Database"}, "values": {"lines_allowed_by_symmetry": 12, "strongest_line_cm-1": null, "strongest_line_percent_of_area": null, "strongest_line_efficiency_1e-9_per_cm_per_sr": null, "total_efficiency_1e-9_per_cm_per_sr": null, "lines": [{"frequency_cm-1": 110, "symmetry": "B1g", "kinetic_energy_and_motion": "Hf 95%"}, {"frequency_cm-1": 113, "symmetry": "Ag", "kinetic_energy_and_motion": "Hf 96%"}, {"frequency_cm-1": 126, "symmetry": "B2g", "kinetic_energy_and_motion": "Hf 97%"}, {"frequency_cm-1": 132, "symmetry": "B3g", "kinetic_energy_and_motion": "Hf 100%"}, {"frequency_cm-1": 145, "symmetry": "Ag", "kinetic_energy_and_motion": "Hf 97%"}, {"frequency_cm-1": 149, "symmetry": "B2g", "kinetic_energy_and_motion": "Hf 99%"}, {"frequency_cm-1": 323, "symmetry": "Ag", "kinetic_energy_and_motion": "Si 94%"}, {"frequency_cm-1": 350, "symmetry": "B2g", "kinetic_energy_and_motion": "Si 99%"}, {"frequency_cm-1": 370, "symmetry": "B2g", "kinetic_energy_and_motion": "Si 96%; stretches Si–Si"}, {"frequency_cm-1": 381, "symmetry": "Ag", "kinetic_energy_and_motion": "Si 98%; stretches Si–Si"}, {"frequency_cm-1": 406, "symmetry": "B3g", "kinetic_energy_and_motion": "Si 100%; stretches Si–Si"}, {"frequency_cm-1": 409, "symmetry": "B1g", "kinetic_energy_and_motion": "Si 95%; stretches Si–Si"}], "optical_modes_by_where_symmetry_allows_them": {"Raman": "4Ag + 2B1g + 4B2g + 2B3g", "infrared": "3B1u + B2u + 3B3u", "neither Raman nor infrared": "2Au"}}, "ground_state": {"method": "r²SCAN", "program": "dft", "energy_above_hull_meV_per_atom": 0, "magnetic_order": "none"}, "notes_on_the_results": {"notes": ["In r²SCAN the crystal has no gap, so any laser would be in resonance.", "A separate calculation of its harmonic spectrum, by frozen waves, found no imaginary mode at its own wavevectors.", "The remaining notes are on the crystal's structure and ground state.", "Learned potentials relaxed some other structures of this formula and put them higher, and DFT didn't calculate them, so one may still be lower."]}, "run_times": {"this_property": ["r²SCAN DFPT Γ-point phonons with their ground state (8 atoms, 630 k-points): 7.4 min on 16 vCPUs (AMD EPYC)."]}}